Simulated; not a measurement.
{"formula": "Ba4In6O13", "space_group": "Iba2", "property": "lattice thermal conductivity", "of": {"temperature_K": 600}, "method": {"name": "the phonons' Boltzmann equation with three-phonon, four-phonon and isotope scattering, and wave-like tunnelling between branches, on forces from r²SCAN", "program": "The DFT code, phono3py 4.13 and FourPhonon 1.3, with our own scripts for the force constants", "known_error": "In our tests near 300 K, some in PBEsol, crystals that were too anharmonic for this method or had imaginary modes came out at 0.3 to 4 times the measured value."}, "notes": ["The crystal is taken as perfectly ordered, and any mixing of its elements on one kind of site, as in a solid solution, would usually lower the conductivity, and greatly if their masses differ widely.", "An element's sites are numbered in the order in which the structure lists them.", "Wavevectors q are in the reciprocal axes of the conventional cell. After ≡ comes the shortest equivalent one.", "The remaining notes are on the crystal's structure and ground state.", "The gap of an oxide of Zn, Cd, In or tetravalent Sn in r²SCAN is often half the real one."], "caution": "Some of these results are doubtful; see the notes after them.", "structure": {"cell": {"a": 11.88, "b": 21.009, "c": 5.822}, "sites": [["Ba", "8c", 0.1234, 0.3362, 0], ["Ba", "8c", 0.1313, 0.1559, 0.007], ["In", "8c", 0.1061, 0.4523, 0.5023], ["In", "8c", 0.124, 0.2471, 0.5014], ["In", "8c", 0.1284, 0.0368, 0.5635], ["O", "4a", 0, 0, 0.2895], ["O", "8c", 0.0035, 0.2404, 0.7581], ["O", "8c", 0.0774, 0.4545, 0.8696], ["O", "8c", 0.117, 0.3547, 0.4813], ["O", "8c", 0.1322, 0.1319, 0.4981], ["O", "8c", 0.2195, 0.0351, 0.8968], ["O", "8c", 0.2492, 0.2472, 0.2497]], "relaxed_in": "r²SCAN", "starting_structure": "a calculated one from the Materials Project"}, "values": {"conductivity_W_per_m_K": null}, "ground_state": {"method": "r²SCAN", "program": "dft", "energy_above_hull_meV_per_atom": 32, "magnetic_order": "none"}, "notes_on_the_results": {"notes": ["The conductivity isn't settled, since at 600 K the calculated widths of its phonons are on average 9.7% of their frequencies, and we trust this perturbation theory only up to 8%. The fitted force constants give no imaginary phonon.", "The solution itself came to 1.15 W/(m K), as a mean over directions. That and the figures below may be far off, and count as no values. In our tests, crystals that were too anharmonic mostly came out at 0.4 to 0.9 times their measured conductivities, but CuI at 4 times. The force constants were fitted to the forces in 70 randomly displaced supercells, with Born charges found by perturbation theory with r²SCAN.", "By direction, the solution came to 1.20 W/(m K) along a, 1.10 along b and 1.16 along c.", "The heat capacity is 2.50 MJ/(m³ K). In displacements as large as classical thermal motion's, the cubic forces are 26% of the harmonic ones. The strongest bonds set that figure, which says little of a loosely held atom. Over all the modes, most of which carry little heat, the phonons' widths are on average 9.7% of their frequencies. Four-phonon collisions make 20% of the scattering of those that carry the heat.", "Half of the heat is carried by phonons below 34 cm⁻¹, and nine tenths below 462, in a spectrum that reaches 729. Half is carried by free paths of over 7.9 nm, in modes that hold 0.30% of the heat capacity. Half is carried by phonons that are faster than 2.3 km/s, and half by those that live longer than 3.4 ps. These medians follow whichever modes still carry the heat, so more scattering can raise them.", "By frequency, in steps of 100 cm⁻¹ from zero, the shares of the heat are 75, 6, 4, 2, 4 and 4%, with 5% above 600. By branch, counted from the lowest at each wavevector, the first 6 carry 26, 31, 6, 1, 5 and 2%, and the other 132 together 30%.", "These are the 8 modes with the largest shares of the heat on this mesh of 90 wavevectors, each with its number of equivalent wavevectors, its frequency, speed and lifetime, and their joint share: branch 1 at q = (0, 1/3, 0), ×2, 15 cm⁻¹, 2.7 km/s, 50 ps, 8.8%; branch 2 at q = (0, 1/3, 0), ×2, 15 cm⁻¹, 2.7 km/s, 46 ps, 8.2%; branch 2 at q = (1/3, 1/3, 0), ×4, 28 cm⁻¹, 2.5 km/s, 9.6 ps, 5.5%; branch 2 at q = (1/3, 0, 0), ×2, 26 cm⁻¹, 2.6 km/s, 10 ps, 3.9%; branch 1 at q = (1/3, 0, 0), ×2, 24 cm⁻¹, 2.4 km/s, 11 ps, 3.8%; branch 1 at q = (0, 1/3, 1/5), ×4, 32 cm⁻¹, 2.3 km/s, 5.8 ps, 3.5%; branch 2 at q = (0, 0, 1/5), ×2, 30 cm⁻¹, 2.3 km/s, 9.0 ps, 3.4%; branch 1 at q = (0, 0, 1/5), ×2, 29 cm⁻¹, 2.3 km/s, 7.6 ps, 2.7%. The modes nearest Γ also stand for the longer waves that the mesh misses, so their shares, and those of the lowest frequencies, depend on the mesh. The four-phonon rates are sampled at random, so the lifetime and share of a mode that is scattered mostly that way can be far off.", "It would be 11% higher without four-phonon scattering, the same with one isotope of each element, and the same by relaxation times, which treat every collision as resisting the flow. Tunnelling between modes gives 60% of it, or 0.69 W/(m K), which is left out of the shares of the heat above. Our own correction for the longest sound waves, which phono3py's mesh samples poorly, gives 4% of the conductivity. In grains of 100 nm, whose walls scatter every phonon, it is 1.07 W/(m K), or 93% as much. That includes 0.69 W/(m K) of tunnelling, which was calculated again with the walls' scattering added to the modes' widths. Of the heat in those grains, tunnelling aside, half is carried below 43 cm⁻¹ and nine tenths below 507, and the lowest three branches carry 56%. With tunnelling, the conductivity within such a grain is 1.14 W/(m K) along a, 0.95 along b and 1.12 along c. Tunnelling isn't calculated again for the mean values without four-phonon scattering and with one isotope of each element, but is held at 0.69 W/(m K).", "By the fitted force constants, the lowest optical mode at Γ is 53 cm⁻¹, with 65% of its kinetic energy on Ba (48% on Ba2 and 17% on Ba1) and 29% on In (28% on In2); and the lowest mode of the waves that double the cell, at the zone-boundary point q = (0, 0, 1) ≡ (0, 1, 0), is 36 cm⁻¹, moving the atoms mostly along a, with 67% of its kinetic energy on Ba (45% on Ba2 and 22% on Ba1) and 25% on In (23% on In2). Under 40 cm⁻¹ the fit can be off by tens of cm⁻¹, and can hide a weak instability. A mode can be low because its atoms are heavy, so these shares needn't show which atom is held most loosely.", "At 600 K its phonons are strongly damped. Heat then also shifts their frequencies, which is left out, and can change the value by a third or more.", "A separate calculation of its harmonic spectrum, by frozen waves, found no imaginary mode at its own wavevectors."]}, "run_times": {"this_property": ["Drawing of randomly displaced supercells: 5 s on 4 vCPUs (AMD EPYC).", "r²SCAN single point, 41 runs: from 54 s (138 atoms, 4 k-points) to 11 min (230 atoms, 2 k-points) on 4 vCPUs, summing to 1.9 h.", "r²SCAN single point, 23 runs: from 30 s (230 atoms, 2 k-points) to 2.4 min (230 atoms, 2×2×2 k-mesh) on 16 vCPUs, summing to 28 min.", "r²SCAN single point, 10 runs (230 atoms): from 3 s (2 k-points) to 4 s (4 k-points) on one H100 GPU, summing to 39 s.", "r²SCAN DFPT permittivity and Born charges with their ground state (46 atoms, 40 k-points, 80-point k-mesh for the density and further k-points of its own for the field's response): 12 min on 16 vCPUs (AMD EPYC).", "phono3py and FourPhonon, phonon Boltzmann transport with three-phonon scattering and randomly sampled four-phonon processes, after a fit of force constants to given forces (46 atoms, 90 three-phonon q-points): 31 min on 16 vCPUs (AMD EPYC).", "Together these used 26 vCPU-hours and 39 s of an H100."]}}